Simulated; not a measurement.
{"formula": "Ca2LaN", "space_group": "P4/nmm", "property": "orbital make-up of the electronic states", "method": {"name": "r²SCAN+rVV10, with Löwdin's projections of the states", "program": "our DFT code", "known_error": "In our tests on 61 crystals, our DFT code and VASP agreed within 0.05 eV on a centre and 1 point on a share nine times in ten, but another choice of orbitals often changes a share by 10 to 60% of itself, and typically moves a centre by 0.1 eV, or by 0.3 for an early metal's d and 0.7 for a metal's p."}, "notes": ["Our DFT code projects the states on free atoms' orbitals, made orthogonal by Löwdin's method, and our own script averages over energy, so counts and shares are approximate.", "A shell's centre is the mean energy of the middle 80% of its filled states, over all its element's atoms, and its marks are the means around their 10% and 90% points. Its count includes its share of the bonds, so a formally empty shell has one too.", "What a shell has below the lowest energy that is counted, as in the 2s bands of N, O and F, is left out, so its count can be short.", "Energies are from the Fermi level, and states are counted down to −12 eV. A shell may have gaps between its marks, so its centre is a mean and needn't be a level. Weight in a distant band can pull a mark far out, and the centre too.", "Densities of states are of both spins, and are converged to about 5%, except beside narrow peaks and in dips. Those at the Fermi level are averaged over about 0.1 eV, so beside a steep edge they take in its tail.", "The rest of the states lies in shells that aren't named, such as most elements' outer s, or in no orbital, as between the atoms. Most metals' empty p shells aren't projected on, so their neighbours' counts and shares take in part of that weight.", "The empty d shell of Ca is projected on for the shares, and not for the counts.", "The d shells of Ca and La are wide enough to take in part of the neighbours' states, so their weight in the filled states and at the Fermi level can be too high.", "The f shell of La is empty in the free atom, so its count is mixed in from other states, and its weight in the filled states and at the Fermi level depends much on the projection."], "caution": "The crystal's structure or ground state is in some doubt; see the notes after the results.", "values": {"filled_shells": {"La 5d": {"electrons_per_atom": 1.7, "centre_eV": -2.3, "lower_mark_eV": -3.5, "upper_mark_eV": -0.3}, "La 4f": {"electrons_per_atom": 0.2, "centre_eV": -2.3, "lower_mark_eV": -3.3, "upper_mark_eV": -0.6}, "N 2p": {"electrons_per_atom": 4.1, "centre_eV": -2.63, "lower_mark_eV": -3.5, "upper_mark_eV": -1.8}}, "states_at_the_fermi_level_per_eV_per_atom": 0.58, "mean_states_per_eV_per_atom_in_ranges_from_the_fermi_level": {"−1.5 to 0 eV": 0.45, "−0.3 to 0 eV": 0.59, "0 to 0.3 eV": 0.62, "0 to 1.5 eV": 0.94}, "shares_at_the_fermi_level_percent": {"Ca 3d": 44, "La 5d": 28, "N 2p": 4, "La 4f": 2, "the rest": 21}, "states_at_the_fermi_level_per_eV_per_atom_of_its_element": {"Ca 3d": 0.51, "La 5d": 0.65, "La 4f": 0.053, "N 2p": 0.089}}, "structure": {"origin_choice": 2, "cell": {"a": 3.808, "c": 15.932}, "sites": [["Ca", "2c", 0.25, 0.25, 0.0904], ["Ca", "2c", 0.25, 0.25, 0.7317], ["La", "2c", 0.25, 0.25, 0.425], ["N", "2c", 0.25, 0.25, 0.5789]], "relaxed_in": "r²SCAN+rVV10", "starting_structure": "a calculated one from the Alexandria database"}, "ground_state": {"method": "r²SCAN+rVV10", "program": "our DFT code", "energy_above_hull_meV_per_atom": 40, "magnetic_order": "ferromagnetic", "kind_of_order_is_decided_in_this_method": false}, "notes_on_the_results": {"notes": ["Within 1.5 eV of the Fermi level the density of states, per eV and atom and averaged over about 0.1 eV, is highest (1.49) at +1.20 eV. Within 1.5 eV of the Fermi level it is lowest (0.30) at −1.35 eV.", "The remaining notes are on the crystal's structure and ground state.", "The magnetic order is undecided, since a rougher run with opposed spins, which are slight within the atomic spheres, ended near or below parallel spins and wasn't followed up. DFT often gives a metal weak moments that the real one lacks, so this one's may not be real."]}, "run_times": {"this_property": ["Our DFT code, r²SCAN+rVV10 single point with density of states, 4 runs (8 atoms, 243 k-points, 1,445-point k-mesh for the density of states, spin-polarised): 29 to 52 s each on 16 vCPUs (AMD EPYC), summing to 2.7 min.", "Of these, the runs added for the analysis of the shells (methods run: r²SCAN+rVV10) used 19 vCPU-minutes.", "Of these, the runs added for the analysis of the Fermi level (methods run: r²SCAN+rVV10) used 24 vCPU-minutes.", "A calculation may also rest on runs that weren't added for it."]}}